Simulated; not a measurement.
{"subject": "A step of wet etching: the Ge–Si bond of GeH₃–SiH₃, attacked in water by H₂O₂ with NH₃, as an oxidant, with 3 further water molecules", "context": "The cluster is a free molecule that stands for one site of SiGe, with no lattice to hold it. The etchant is met in the SC-1 clean. Clusters and etchants are crossed systematically, so this needn't be a workable etch, and one step's rate isn't a film's etch rate.", "cluster_smiles": "[GeH3:1][SiH3:2]", "etchant_smiles": "[OH:3][OH:4].N", "numbered_atoms": "1 is the centre, 2 leaves it, and 3 or an atom like it attacks, and parts from 4. Protons on N, O, S and halogens are free to move, so the names are of the starting forms.", "total_charge": 0, "method": {"search": "A learned potential (OrbMol-v2), with a correction for the solvent that we fitted to DFT, searched at random for the complexes, intermediates and saddles, with protons passing directly or by way of the other molecules. It kept only paths on which the named etchant breaks the named bond, though a water may bind the centre too, and which leave the cluster's other bonds whole. So an attack by another of the molecules, on another bond or on a capping group may be faster. Most of that search ran on a quicker network that we taught to copy the potential, which then refined the lowest. All structures are closed shells, so no path by way of radicals, or of the solid's own electrons and holes, was searched.", "structures_and_vibrations": "B3LYP-D4 in PySCF, in a C-PCM continuum of water with SMD's radii (but at least 2 Å for metals), then converged the lowest candidates, followed each saddle downhill to both its ends by relaxations in short steps, and gave the vibrations, by differences of its forces. Its basis is def2-SVP on H to F, and def2-TZVP on heavier atoms without the main groups' f functions, with diffuse functions on N, chalcogens and halogens. Every structure, vibration and energy here is from DFT or beyond. ", "energies": "Final energies are single points by PySCF, in the def2-TZVPD basis with density fitting, in SMD's continuum of water at 25 °C, with SMD18's radii for Br and I and at least 2 Å for each metal. Elements past Kr have def2's scalar-relativistic core potentials, and there is no other relativity, no spin–orbit coupling and no counterpoise correction. The second continuum is C-PCM, with 1.2 times the van der Waals radii (1.32 Å for H, and at least 2.4 Å for metals) and no surface tensions. The values in a vacuum are on the same structures. There most ions with two or more negative charges don't bind their last electrons, which only the basis holds in. CCSD(T) is a composite estimate of its basis limit in a vacuum, with ωB97M-V's solvation energy added: Hartree–Fock in quadruple zeta, MP2's correlation extrapolated from triple and quadruple zeta (both by PySCF), and Psi4's DLPNO-CCSD(T) less its local MP2 in triple zeta, with its normal cut-offs, but for a tight one on pairs and looser ones on triples. The bases are jun-cc-pV(n+d)Z for H, B to F and Al to Cl, cc-pwCVnZ for the d block, and aug-cc-pwCVnZ less its highest diffuse shell for the heavier p block, with core potentials from Cu on. The d block's outer cores and the heavier p block's d shells are correlated, and other cores are frozen. On 14 small reactions of ours, the local approximation was 0.014 eV (0.6% of their mean size) from canonical CCSD(T) on average, and at most 0.04 eV (3%), and bound every complex a little too weakly.", "charges_and_bond_orders": "Charges, Wiberg's bond orders (both in intrinsic atomic orbitals) and frontier levels are ωB97M-V's in SMD. Atoms are numbered by their lines in that point's own structure, and angles are in degrees.", "free_energies": "A free energy adds to each method's energy the zero-point and thermal terms of a rigid rotor and harmonic oscillator, with Grimme's free-rotor entropy for soft modes, at 1 mol/L. Each state is the lowest arrangement that was found for it, with no symmetry number or entropy of conformers, so values are for one bond. Changes of conformer and of hydrogen bonds, the moves of protons away from an intermediate's centre or within the reactants' and products' complexes, and a metal's uptake of water are all taken to be fast.", "barriers_and_rates": "The barrier is the largest rise in free energy along the path, from the separate reactants, their complex, or any intermediate that is reached before that rise's top. B3LYP-D4, with estimated thermal terms, judges which minima off the path are so reached. But where such a minimum seemed deep enough to raise the barrier, and its way in lay within about 30 kJ/mol of that top, ωB97M-V at 25 °C settles it for all methods. Every method's barrier is along the path that is lowest by ωB97M-V, which needn't be its own lowest. Rates are Eyring's, with no tunnelling or recrossing. The continuum is that of pure water at 25 °C at every temperature, which is a rough stand-in for a hot or concentrated bath, and its own entropy is counted in the energy. Bringing molecules together costs a gas's entropy here, so a barrier from the separate reactants probably grows too fast with temperature, by roughly 15 kJ/mol in 100 K, and these rates give no reliable activation energy."}, "known_errors": "These calculations missed their check against measurements, in every method. On 31 measured rates of molecules in water, ωB97M-V's barriers are 13 kJ/mol (17%) off on average, which is over a hundredfold in rate. It orders 49 of 53 clearly different pairs of molecules' rates rightly, but its differences are about as far off as the measured ones are large. Against 19 etch rates of Si, Ge and their compounds, each taken as one site's barrier, it's 27 kJ/mol (30%) off, and orders only 16 of 21 clear pairs rightly, so it doesn't predict selectivities. Its 22 activation energies are 30 kJ/mol (51%) too low on average. No molecule tested an oxidation, fluoride's attack on Si, or any bond of Si or Ge but Si–O, and nothing tested HfO₂, ZrO₂, a low-k film or any III–V compound but AlN. For bonds of Ge, ωB97M-V rightly makes SiGe slower than Si in TMAH, but with a barrier 40 kJ/mol (46%) too high. That of Ge in H₂O₂ is 57 (83%) too high, which wrongly makes it slower than Si there, though it really etches far faster. In our oxidations by peroxides, ωB97M-V is on average 14 kJ/mol (about 12% of the barrier) above CCSD(T) at 100 highest saddles whose O–O is over 1.7 Å, by up to 49, but on average level with it at 292 shorter ones. So a barrier with a long O–O is probably too high, and its choice between two mechanisms with unlike O–O lengths is unreliable. The products' complex is the lowest oxidised form that was found, which may lie further steps beyond the last saddle. In our own tests, three new searches in place of the one, with an earlier and less thorough way of following them up, moved 102 barriers by 4 kJ/mol (6%) on average, 13 of them by over 10, and by at most 26. Converging and vibrating the structures again in a triple-zeta basis on every atom moved 21 smaller cases' barriers by 1.2 kJ/mol (1.4%) on average, and by at most 4. The forces leave out the grid's response. Adding it, on a finer grid, moved 34 structures' free energies by 0.3 kJ/mol on average (0.4% of a typical barrier), and by at most 3.", "separate_reactants": {"about": "The zero of every level is the cluster alone at 1 mol/L, and the etchant together with its waters at 1 mol/L, each in the continuum. That leaves out the coming together of NH₃ and H₂O₂ from a dilute bath, whose free energy is +3 kJ/mol by ωB97M-V at 1 mol/L, from three waters round each.", "cluster": {"centre": "Ge2", "centre's_charge": 0.23, "centre's_neighbours": [{"atoms": "Ge2–Si1", "group": "SiH₃, which leaves", "length_ang": 2.39, "bond_order": 1.01, "charge": 0.43}, {"atoms": "Ge2–H6", "group": "H", "length_ang": 1.542, "bond_order": 0.97, "charge": -0.09, "angle_from_the_leaving_atom": 111}, {"atoms": "Ge2–H7", "group": "H", "length_ang": 1.542, "bond_order": 0.97, "charge": -0.09, "angle_from_the_leaving_atom": 111}, {"atoms": "Ge2–H8", "group": "H", "length_ang": 1.542, "bond_order": 0.97, "charge": -0.09, "angle_from_the_leaving_atom": 111}], "highest_filled_eV": -10.049, "lowest_empty_eV": 1.314}, "etchant_with_its_waters": {"molecules": "H₂O₂ + NH₃ + 3 H₂O", "highest_filled_eV": -10.094}}, "mechanism": "oxidation in several steps", "lowest_path_found": [{"point": "the reactants' complex", "molecules": "GeSiH₆ + H₂O₂ + NH₃ + 3 H₂O", "free_energy_at_25_C_kJ_per_mol": {"ωB97M-V": 28.2, "PBE0-D3(BJ)": 27.3, "r²SCAN-D4": 28.6, "LC-ωPBE-D3(BJ)": 27.6, "ωB97M-V in C-PCM": 37.8}, "energy_without_thermal_terms_by_ωB97M-V_kJ_per_mol": -22.6, "centre": "Ge1", "centre's_charge": 0.22, "centre's_neighbours": [{"atoms": "Ge1–Si2", "group": "SiH₃, which leaves", "length_ang": 2.389, "bond_order": 1.01, "charge": 0.42}, {"atoms": "Ge1–H9", "group": "H", "length_ang": 1.54, "bond_order": 0.97, "charge": -0.08, "angle_from_the_leaving_atom": 111}, {"atoms": "Ge1–H10", "group": "H", "length_ang": 1.544, "bond_order": 0.97, "charge": -0.08, "angle_from_the_leaving_atom": 110}, {"atoms": "Ge1–H11", "group": "H", "length_ang": 1.542, "bond_order": 0.97, "charge": -0.09, "angle_from_the_leaving_atom": 111}]}, {"point": "saddle 1", "what": "Between the two ends of its descents, Si2–O3 forms.", "unstable_mode_per_cm": "78i", "that_mode_mostly_changes": ["Si2–O3"], "free_energy_at_25_C_kJ_per_mol": {"ωB97M-V": 58.8, "PBE0-D3(BJ)": 60.0, "r²SCAN-D4": 54.0, "LC-ωPBE-D3(BJ)": 62.1, "ωB97M-V in C-PCM": 63.9}, "energy_without_thermal_terms_by_ωB97M-V_kJ_per_mol": 0.5, "centre": "Ge1", "centre's_charge": 0.19, "centre's_neighbours": [{"atoms": "Ge1–Si2", "group": "SiH₃(O), which leaves", "length_ang": 2.393, "bond_order": 0.97, "charge": 0.49}, {"atoms": "Ge1–H9", "group": "H", "length_ang": 1.548, "bond_order": 0.97, "charge": -0.1, "angle_from_the_leaving_atom": 110}, {"atoms": "Ge1–H10", "group": "H", "length_ang": 1.548, "bond_order": 0.97, "charge": -0.1, "angle_from_the_leaving_atom": 111}, {"atoms": "Ge1–H11", "group": "H", "length_ang": 1.544, "bond_order": 0.97, "charge": -0.1, "angle_from_the_leaving_atom": 115}], "other_changing_bonds": [{"atoms": "Si2–O3", "length_ang": 2.319, "bond_order": 0.16}]}, {"point": "intermediate 1", "what": "an intermediate with the bond whole", "molecules": "GeSiH₇O₂⁻ + NH₄⁺ + 3 H₂O", "free_energy_at_25_C_kJ_per_mol": {"ωB97M-V": 55.3, "PBE0-D3(BJ)": 55.8, "r²SCAN-D4": 47.7, "LC-ωPBE-D3(BJ)": 60.8, "ωB97M-V in C-PCM": 58.8}, "energy_without_thermal_terms_by_ωB97M-V_kJ_per_mol": -8.5, "centre": "Ge1", "centre's_charge": 0.14, "centre's_neighbours": [{"atoms": "Ge1–Si2", "group": "SiH₃(O), which leaves", "length_ang": 2.418, "bond_order": 0.91, "charge": 0.57}, {"atoms": "Ge1–H9", "group": "H", "length_ang": 1.553, "bond_order": 0.97, "charge": -0.1, "angle_from_the_leaving_atom": 109}, {"atoms": "Ge1–H10", "group": "H", "length_ang": 1.55, "bond_order": 0.95, "charge": -0.11, "angle_from_the_leaving_atom": 120}, {"atoms": "Ge1–H11", "group": "H", "length_ang": 1.553, "bond_order": 0.97, "charge": -0.1, "angle_from_the_leaving_atom": 110}]}, {"point": "saddle 2", "what": "Between the two ends of its descents, Ge1–O4 forms, Ge1–Si2 breaks, O3–O4 breaks and H17 moves from N5 to O3.", "unstable_mode_per_cm": "374i", "that_mode_mostly_changes": ["O3–O4", "Ge1–O4"], "free_energy_at_25_C_kJ_per_mol": {"ωB97M-V": 82.6, "PBE0-D3(BJ)": 73.8, "r²SCAN-D4": 47.7, "LC-ωPBE-D3(BJ)": 103.0, "ωB97M-V in C-PCM": 83.9}, "energy_without_thermal_terms_by_ωB97M-V_kJ_per_mol": 27.6, "centre": "Ge1", "centre's_charge": 0.05, "centre's_neighbours": [{"atoms": "Ge1–Si2", "group": "SiH₃(O), which leaves", "length_ang": 2.575, "bond_order": 0.61, "charge": 0.74}, {"atoms": "Ge1–O4", "group": "O(O)(Si)", "length_ang": 2.699, "bond_order": 0.13, "charge": -0.55, "hydrogen_bonds_accepted": 2, "angle_from_the_leaving_atom": 39}, {"atoms": "Ge1–H9", "group": "H", "length_ang": 1.566, "bond_order": 0.95, "charge": -0.12, "angle_from_the_leaving_atom": 104}, {"atoms": "Ge1–H10", "group": "H", "length_ang": 1.561, "bond_order": 0.96, "charge": -0.12, "angle_from_the_leaving_atom": 120}, {"atoms": "Ge1–H11", "group": "H", "length_ang": 1.56, "bond_order": 0.96, "charge": -0.12, "angle_from_the_leaving_atom": 119}], "other_changing_bonds": [{"atoms": "O3–O4", "length_ang": 1.586, "bond_order": 0.85}]}, {"point": "the products' complex", "molecules": "GeH₄O + SiH₃O⁻ + NH₄⁺ + 3 H₂O", "free_energy_at_25_C_kJ_per_mol": {"ωB97M-V": -396.8, "PBE0-D3(BJ)": -384.5, "r²SCAN-D4": -396.9, "LC-ωPBE-D3(BJ)": -393.6, "ωB97M-V in C-PCM": -391.6}, "energy_without_thermal_terms_by_ωB97M-V_kJ_per_mol": -452.6, "centre": "Ge1", "centre's_charge": 0.81, "centre's_neighbours": [{"atoms": "Ge1–Si2", "group": "SiH₃(O), which leaves", "length_ang": 4.347, "bond_order": 0, "charge": 1.01}, {"atoms": "Ge1–O3", "group": "OH", "length_ang": 1.82, "bond_order": 0.74, "charge": -0.83, "hydrogen_bonds_accepted": 2}, {"atoms": "Ge1–H9", "group": "H", "length_ang": 1.538, "bond_order": 0.94, "charge": -0.11}, {"atoms": "Ge1–H10", "group": "H", "length_ang": 1.539, "bond_order": 0.93, "charge": -0.11}, {"atoms": "Ge1–H11", "group": "H", "length_ang": 1.534, "bond_order": 0.95, "charge": -0.1}], "imaginary_modes_counted_as_real_per_cm": ["10i"]}], "barrier": {"at_25_C_kJ_per_mol": {"ωB97M-V": 82.6, "PBE0-D3(BJ)": 73.8, "r²SCAN-D4": 54.0, "LC-ωPBE-D3(BJ)": 103.0, "ωB97M-V in C-PCM": 83.9}, "range_over_the_methods_kJ_per_mol": 49.0, "that_range_as_percent_of_ωB97M-V's_barrier": 59, "by_ωB97M-V_it_runs": "from the separate reactants to saddle 2", "its_parts_by_ωB97M-V_kJ_per_mol": {"energy_in_a_vacuum": 57.3, "the_continuum": -29.7, "zero_point_energy": 5.7, "thermal_enthalpy": 0.5, "minus_T_times_entropy": 48.8}, "the_same_rise_by_the_structures'_B3LYP-D4_kJ_per_mol": 82.6}, "rates": [{"celsius": 25, "barrier_by_ωB97M-V_kJ_per_mol": 82.6, "log10_of_the_rate_per_second_with_1_mol_per_L_of_etchant_with_its_parts_together": {"ωB97M-V": -1.7, "PBE0-D3(BJ)": -0.1, "r²SCAN-D4": 3.3, "LC-ωPBE-D3(BJ)": -5.2, "ωB97M-V in C-PCM": -1.9}}, {"celsius": 80, "barrier_by_ωB97M-V_kJ_per_mol": 91.8, "log10_of_the_rate_per_second_with_1_mol_per_L_of_etchant_with_its_parts_together": {"ωB97M-V": -0.7, "PBE0-D3(BJ)": 0.6, "r²SCAN-D4": 3.4, "LC-ωPBE-D3(BJ)": -3.7, "ωB97M-V in C-PCM": -0.9}}], "another_path": {"mechanism": "oxidation in one step", "points": ["the reactants' complex", {"point": "saddle 3", "what": "Between the two ends of its descents, Ge1–O4 forms, Si2–O4 forms, Ge1–Si2 breaks, O3–O4 breaks, H17 moves from O4 to N5 and H19 moves from N5 to O3.", "unstable_mode_per_cm": "408i", "that_mode_mostly_changes": ["O3–O4", "Ge1–O4"], "free_energy_at_25_C_kJ_per_mol": {"ωB97M-V": 88.0, "PBE0-D3(BJ)": 80.8, "r²SCAN-D4": 53.0, "LC-ωPBE-D3(BJ)": 108.4, "ωB97M-V in C-PCM": 96.9}, "energy_without_thermal_terms_by_ωB97M-V_kJ_per_mol": 37.2, "centre": "Ge1", "centre's_charge": 0.06, "centre's_neighbours": [{"atoms": "Ge1–Si2", "group": "SiH₃(O), which leaves", "length_ang": 2.576, "bond_order": 0.61, "charge": 0.74}, {"atoms": "Ge1–O4", "group": "O(O)(Si)", "length_ang": 2.69, "bond_order": 0.14, "charge": -0.55, "hydrogen_bonds_accepted": 2, "angle_from_the_leaving_atom": 39}, {"atoms": "Ge1–H9", "group": "H", "length_ang": 1.56, "bond_order": 0.96, "charge": -0.12, "angle_from_the_leaving_atom": 121}, {"atoms": "Ge1–H10", "group": "H", "length_ang": 1.565, "bond_order": 0.95, "charge": -0.12, "angle_from_the_leaving_atom": 104}, {"atoms": "Ge1–H11", "group": "H", "length_ang": 1.561, "bond_order": 0.96, "charge": -0.12, "angle_from_the_leaving_atom": 118}], "other_changing_bonds": [{"atoms": "O3–O4", "length_ang": 1.596, "bond_order": 0.85}]}, "the products' complex"], "barrier_at_25_C_kJ_per_mol": {"ωB97M-V": 88.0, "PBE0-D3(BJ)": 80.8, "r²SCAN-D4": 53.0, "LC-ωPBE-D3(BJ)": 108.4, "ωB97M-V in C-PCM": 96.9}}, "net_reaction": {"about": "That bond's reaction with the neutral reagent, between separate molecules in the continuum with no explicit water, each at 1 mol/L but for water, which is pure. The path's own products may differ from these, as by taking up water. Against eight measured equilibria, ωB97M-V's net reactions are 28 kJ/mol (109%) too favourable for the four in which HF replaces a borate's OH, and 6 (47%) off on average for the rest.", "smiles": "OO + [SiH3][GeH3] >> O + [SiH3][O][GeH3]", "free_energy_at_25_C_kJ_per_mol": {"ωB97M-V": -427.3, "PBE0-D3(BJ)": -405.8, "r²SCAN-D4": -416.5, "LC-ωPBE-D3(BJ)": -420.4, "CCSD(T)": -434.1, "ωB97M-V in C-PCM": -424.4}, "energy_without_thermal_terms_by_ωB97M-V_kJ_per_mol": -441.3}, "starts_in_the_search": 8583, "series": ["Ge–SiH₃, with H or SiH₃ on the centre, in which what changes is the number of SiH₃ groups on the centre", "Ge–SiH₃, with H or OH on the centre, in which what changes is the number of OH groups on the centre", "Ge–SiH₃, with H or F on the centre, in which what changes is the number of F groups on the centre", "MH₃–M′H₃, in which what changes is the elements M and M′", "GeH₃–SiH₃ with each etchant"], "structures_ang": {"the separate cluster": ["Si -0.064 -1.006 -0.659", "Ge 0.063 0.990 0.649", "H -1.444 -1.201 -1.174", "H 0.865 -0.924 -1.816", "H 0.305 -2.189 0.162", "H -0.323 2.220 -0.197", "H 1.495 1.201 1.182", "H -0.896 0.911 1.854"], "the reactants' complex": ["Ge -0.683 -0.377 2.141", "Si 0.910 -2.094 1.667", "O 0.788 1.468 -2.290", "O 1.118 0.187 -1.713", "N 2.670 0.940 0.302", "O -1.290 2.277 -0.785", "O -3.115 0.305 -1.278", "O -1.080 -1.446 -1.717", "H -1.982 -0.577 1.338", "H -1.041 -0.399 3.643", "H -0.115 1.018 1.813", "H 1.296 -2.102 0.235", "H 0.338 -3.421 2.013", "H 2.134 -1.883 2.485", "H 0.010 1.768 -1.738", "H 1.724 0.441 -0.914", "H 2.112 1.250 1.102", "H 3.253 1.733 0.023", "H 3.306 0.216 0.645", "H -2.001 1.599 -0.919", "H -1.025 2.175 0.143", "H -2.430 -0.391 -1.450", "H -3.542 0.031 -0.451", "H -0.273 -0.874 -1.693", "H -1.080 -1.844 -2.600"], "saddle 1": ["Ge -0.932 -2.764 0.530", "Si -2.667 -1.116 0.552", "O -0.838 0.220 0.052", "O -1.281 1.535 -0.385", "N 1.175 -0.321 -1.582", "O 1.003 3.029 -1.131", "O 2.786 1.260 0.208", "O 0.836 0.739 2.027", "H -0.777 -3.366 -0.888", "H -1.268 -3.943 1.475", "H 0.460 -2.237 0.939", "H -3.866 -2.008 0.830", "H -2.734 -0.198 1.716", "H -3.082 -0.520 -0.747", "H 1.332 -1.328 -1.687", "H -1.926 1.328 -1.085", "H 1.986 0.116 -1.111", "H 1.051 0.098 -2.508", "H 0.304 -0.138 -0.959", "H 0.192 2.522 -0.912", "H 1.719 2.526 -0.691", "H 2.181 1.092 0.978", "H 3.673 1.381 0.577", "H 0.145 0.558 1.316", "H 0.528 1.534 2.486"], "intermediate 1": ["Ge 2.047 1.301 -1.027", "Si -0.023 1.131 -2.265", "O -2.146 0.059 -0.688", "O -0.725 0.378 -0.600", "N -0.561 1.394 1.914", "O -1.910 -2.697 -0.948", "O 0.383 -1.873 0.371", "O 0.552 -0.996 2.981", "H 2.584 2.755 -1.118", "H 2.083 0.930 0.478", "H 3.140 0.428 -1.701", "H -1.060 2.203 -2.168", "H -0.435 -0.136 -2.944", "H 0.675 1.731 -3.520", "H -2.140 -0.921 -0.825", "H -0.638 1.093 0.897", "H -1.487 1.617 2.292", "H 0.040 2.220 1.989", "H -0.140 0.600 2.447", "H -1.068 -2.656 -0.441", "H -2.526 -3.185 -0.380", "H 1.233 -2.049 -0.062", "H 0.061 -1.010 -0.016", "H 1.478 -0.920 3.256", "H 0.583 -1.396 2.078"], "saddle 2": ["Ge 1.588 1.549 -1.347", "Si -0.352 0.353 -2.546", "O -1.756 -0.973 -0.453", "O -0.513 -0.069 -0.843", "N -0.998 1.495 1.469", "O -0.960 -3.191 0.985", "O 1.269 -1.501 0.884", "O 1.021 0.250 2.959", "H 2.272 2.398 -2.472", "H 1.289 2.594 -0.226", "H 2.759 0.700 -0.762", "H -0.850 1.651 -3.108", "H -1.562 -0.526 -2.884", "H 0.613 -0.243 -3.529", "H -2.124 -1.131 -1.348", "H -0.902 2.511 1.370", "H -1.928 1.276 1.841", "H -0.256 1.125 2.114", "H -0.870 1.036 0.542", "H -0.909 -3.974 0.417", "H -1.303 -2.473 0.402", "H 0.804 -0.966 0.207", "H 0.634 -2.233 1.045", "H 1.839 0.763 3.035", "H 1.198 -0.420 2.248"], "the products' complex": ["Ge -2.122 -0.923 -1.892", "Si -1.469 1.695 1.515", "O -0.476 -0.791 -1.127", "O -0.224 0.967 0.788", "N 1.475 -0.760 1.889", "O 0.987 -2.787 -0.065", "O 1.816 2.233 -0.322", "O 1.736 0.328 -2.398", "H -2.526 0.476 -2.390", "H -3.104 -1.448 -0.831", "H -1.924 -1.919 -3.042", "H -2.780 1.316 0.903", "H -1.381 3.186 1.442", "H -1.564 1.348 2.968", "H -0.438 -0.102 -0.386", "H 0.785 -0.022 1.519", "H 1.396 -1.605 1.282", "H 2.433 -0.398 1.854", "H 1.250 -1.008 2.858", "H 0.383 -2.134 -0.510", "H 0.409 -3.507 0.230", "H 1.529 3.116 -0.598", "H 1.012 1.819 0.115", "H 1.859 1.052 -1.745", "H 0.938 -0.135 -2.057"], "saddle 3": ["Ge 1.683 1.645 -0.849", "Si 0.538 -0.267 -2.143", "O -0.641 -1.873 -0.086", "O 0.237 -0.585 -0.432", "N 2.100 -1.408 1.490", "O -3.278 -0.917 -0.471", "O -3.301 1.389 1.154", "O -0.708 0.809 1.836", "H 0.857 2.639 0.025", "H 2.294 2.546 -1.974", "H 2.909 1.286 0.047", "H -0.379 0.659 -2.875", "H -0.065 -1.621 -2.512", "H 1.799 -0.401 -2.955", "H -0.525 -2.373 -0.920", "H 2.676 -2.184 1.144", "H 1.453 -1.078 0.735", "H 2.712 -0.635 1.776", "H 1.553 -1.726 2.299", "H -3.338 -0.098 0.067", "H -2.365 -1.243 -0.318", "H -2.358 1.264 1.427", "H -3.301 2.197 0.619", "H -0.167 1.612 1.893", "H -0.386 0.363 1.023"]}, "run_times": ["search by a learned potential (OrbMol-v2) plus a model of solvation (25 atoms): 480 s on 32 vCPUs (AMD EPYC).", "convergence of saddles, with the descents to their ends, by B3LYP-D4 in C-PCM water, in PySCF, 3 runs (25 atoms): 478 to 1,507 s each on 8 vCPUs (AMD EPYC, Intel Xeon).", "relaxation of the lowest candidates by B3LYP-D4 in C-PCM water, in PySCF, 3 runs (25 atoms): 301 to 411 s each on 8 vCPUs (AMD EPYC, Intel Xeon).", "vibrations by B3LYP-D4 in C-PCM water, in PySCF, 7 runs (17 to 25 atoms): 131 to 705 s each on 16 vCPUs (AMD EPYC, Intel Xeon).", "search by a learned potential (OrbMol-v2) plus a model of solvation, 4 runs (3 to 9 atoms): 10 to 168 s each on 4 vCPUs (AMD EPYC).", "relaxation of the lowest candidates by B3LYP-D4 in C-PCM water, in PySCF, 5 runs (3 to 17 atoms): 14 to 174 s each on 4 vCPUs (AMD EPYC).", "vibrations by B3LYP-D4 in C-PCM water, in PySCF, 4 runs (3 to 9 atoms): 7 to 80 s each on 4 vCPUs (AMD EPYC).", "search by a learned potential (OrbMol-v2) plus a model of solvation (17 atoms): 508 s on 16 vCPUs (AMD EPYC).", "def2-TZVPD single points in PySCF, in four functionals in SMD water, and in ωB97M-V also in C-PCM and a vacuum, 11 runs (3 to 25 atoms): 18 to 760 s each on 4 vCPUs (AMD EPYC, Intel Xeon)."]}